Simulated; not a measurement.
{"property": "core-level binding energies and their shifts (XPS)", "surface": "bare Ru(0001)", "species": "CF3COOH (trifluoroacetic acid), adsorbed whole. 1 of its C is bonded to 1 Ru of the surface; 2 of its O are each bonded to 1 Ru of the surface.", "structure_from": "r²SCAN+rVV10 in our DFT code relaxed it, after a search with a learned potential. It's the lowest structure found in which the adsorbate stays whole, and its reactions, which may lead lower, weren't searched for. In that functional it lies at -1.41 eV from the clean slab and the free adsorbate.", "series": ["Core levels after adsorption of the carboxylic acids, RCOOH, on bare Ru(0001), changing the group R", "Core levels after adsorption of CF3COOH on the close-packed faces of bare metals, changing the metal", "Core levels after adsorption of CF3COOH on the metals, nitrides and oxides that meet in selective deposition, changing the surface", "Core levels after adsorption of CF3COOH on Ru(0001), changing how the surface is ended"], "slab": "The slab was cut from the bulk crystal, with 4 atomic layers. The lowest 2 are held at the bulk's places. Here its cell has 64 Ru, 2 O, 2 C, 3 F and H in all, on 1.01 nm², which makes 0.99 of the added species per nm².", "definition": "A binding energy is the energy that takes one electron out of that atom's core shell, with the other electrons relaxed and the nuclei held, as in the main line of an X-ray photoelectron spectrum (XPS). It counts from the Fermi level. For a shift from a gas, the clean face's work function is added. A shift is this line less the other, so that a positive one is a higher binding energy. Its initial-state part is the change in the depth of the shell's Kohn–Sham level without a hole, and its final-state part is the rest, which is negative where the hole is better screened. Satellites, multiplets and vibrations are left out.", "method": "Plane-wave PAW DFT in VASP 6.6.1, in r²SCAN, RPBE and PBEsol, all on that one structure, with a cutoff of 450 eV, real-space projectors, Gaussian smearing of 0.15 eV, a shifted 3×3 mesh, and the Coulomb kernel cut off across the vacuum. The PAW files are Ru, O, C, F and H. Each energy is the difference of two self-consistent total energies, with and without the hole (ΔSCF). The hole is spherical and has no spin, and the rest of the core is frozen. The runs have no spin. The electron goes to the Fermi level. Our own classical correction, for a charge and its mirror image with the calculated dipole, takes out the repulsion of the hole's periodic images. Charges are Bader's, from critic2, and count the hole's own. They're only a rough guide to a shift, since a hole makes its atom's basin swell, and the border between two atoms of one element moves easily. So a species' gain of Bader electrons overstates what the hole draws from the slab, most of all where its atom is bonded to the surface. A bond here is a distance within about 0.4 Å of the sum of two covalent radii.", "scale": "The calculation gives only differences, so each functional is made to match one measured line of each element, which no shift depends on: O 1s at 539.9 eV in H2O gas (as given by Ozaki et al., 2016); C 1s at 290.84 eV in CH4 gas (as given by Wang and Chong, 2025); F 1s at 694.31 eV in HF gas (as given by Beach, 1985); Ru 3d5/2 at 280 eV from the Fermi level in ruthenium (as given by the X-Ray Data Booklet).", "known_errors": "Our lab check was on faces of metals, clean and with atoms or small molecules. r²SCAN missed 19 measured shifts of the substrate's own top atoms by 0.07 eV on average, or 20% of their mean size (RPBE by 0.06 eV and PBEsol by 0.06 eV), and by 0.1 at most, and had the right sign in 15 of the 15 of 0.2 eV or more. It missed 34 binding energies by 0.20 eV on average, or 0.05% (RPBE by 0.26 eV and PBEsol by 0.27 eV), and by 0.7 at most. In a change of those from one species or surface to another it missed by 0.29 eV, or 23% of the changes' mean size. That met our own marks. It had no case like this one, with such a species on this sort of substrate, so these values' errors may be larger. On the molecules by which we chose the PAW files, r²SCAN's shifts differed on average from those of all-electron PySCF, whose whole core relaxes, by 0.03 eV for O (2%; 8 molecules; 0.05 eV in the final-state part alone), 0.05 eV for C (1%; 10 molecules; 0.03 eV in the final-state part alone), 0.03 eV for F (3%; 8 molecules; 0.01 eV in the final-state part alone) and 0.34 eV for Ru (5%; 3 molecules; 0.07 eV in the final-state part alone). In tests on Al, Cu or Ru, a line moved by 0.02 eV on average and 0.07 at most with the holes twice as far apart, at the same coverage (6 holes, in PBEsol); by 0.01 eV on average and 0.02 at most with a finer k-mesh (6 holes, in PBEsol); by 0.04 eV on average and 0.14 at most with a cutoff of 600 eV and exact projectors (6 holes, in r²SCAN). At the top of a tall species the holes' distance moved one by 0.11 eV. No thicker slab of a metal was tested. No shift of a surface species from a free molecule was checked against measurements, and such a one also has the error of the face's vacuum level. The lines are for this coverage, and include the field of the species in the other cells. In three PBEsol tests outside metals, a quarter of the coverage moved a line by 0.14 to 0.37 eV, or 14 to 27% of the species' change to the vacuum level. A line also depends on its structure: bonds 0.02 Å shorter moved one molecule's Hf 4f by 0.22 eV.", "substrate": {"about": "Its own lines are of a hole in a supercell of 96 atoms of the bulk crystal, at the slab's calculated lattice. The scales' crystals have lattices of their own, so even a pure metal's line can differ a little from the one that sets its scale.", "binding_energy_eV": {"Ru 3d5/2": {"r²SCAN": 279.99, "RPBE": 280.0, "PBEsol": 279.99}}, "clean_face's_work_function_eV": {"r²SCAN": 5.05, "RPBE": 4.87, "PBEsol": 5.17}, "work_function_with_the_species_in_r²SCAN_eV": 5.22}, "lines": [{"line": "O 1s", "atom": "O1", "which_is": "O in CF3COOH, bonded to C, and to Ru of the surface", "atoms_like_it_with_itself": 1, "bond_lengths_ang": {"C": [1.35], "surface Ru": [2.06]}, "height_over_the_clean_face's_outermost_heavy_atom_ang": 1.9, "binding_energy_eV": {"r²SCAN": 530.23, "RPBE": 530.29, "PBEsol": 530.45}, "shifts": [{"from": "free CF3COOH's O bonded to C", "eV": {"RPBE": -4.12, "PBEsol": -3.85}, "initial-state_part_in_r²SCAN_eV": 0.04, "final-state_part_in_r²SCAN_eV": -4.22}], "in_r²SCAN": {"bader_charge_without_and_with_the_hole_e": [-1.08, -0.71], "species'_gain_of_bader_electrons_with_the_hole": 0.66, "correction_for_the_hole's_images_already_included_eV": -0.01}}, {"line": "C 1s", "atom": "C2", "which_is": "C in CF3COOH, bonded to 2 O and C, and to Ru of the surface", "atoms_like_it_with_itself": 1, "bond_lengths_ang": {"O": [1.35, 1.49], "C": [1.53], "surface Ru": [2.12]}, "height_over_the_clean_face's_outermost_heavy_atom_ang": 1.9, "binding_energy_eV": {"r²SCAN": 286.23, "RPBE": 286.23, "PBEsol": 286.36}, "shifts": [{"from": "free CF3COOH's C bonded to 2 O and C", "eV": {"r²SCAN": -5.12, "RPBE": -4.92, "PBEsol": -4.7}, "initial-state_part_in_r²SCAN_eV": -1.05, "final-state_part_in_r²SCAN_eV": -4.07}], "in_r²SCAN": {"bader_charge_without_and_with_the_hole_e": [0.94, 0.04], "species'_gain_of_bader_electrons_with_the_hole": 0.76, "correction_for_the_hole's_images_already_included_eV": -0.01}}, {"line": "F 1s", "atom": "F3", "which_is": "F in CF3COOH, bonded to C", "atoms_like_it_with_itself": 3, "bond_lengths_ang": {"C": [1.34]}, "height_over_the_clean_face's_outermost_heavy_atom_ang": 3.2, "binding_energy_eV": {"r²SCAN": 687.08, "RPBE": 687.03, "PBEsol": 687.0}, "shifts": [{"from": "free CF3COOH's F bonded to C", "eV": {"r²SCAN": -2.44, "RPBE": -2.46, "PBEsol": -2.36}, "initial-state_part_in_r²SCAN_eV": -0.32, "final-state_part_in_r²SCAN_eV": -2.12}], "in_r²SCAN": {"bader_charge_without_and_with_the_hole_e": [-0.68, 0.04], "species'_gain_of_bader_electrons_with_the_hole": 0.4, "range_of_the_like_atoms'_initial-state_shifts_from_this_one_eV": [-0.07, 0.04], "correction_for_the_hole's_images_already_included_eV": -0.13}}, {"line": "O 1s", "atom": "O4", "which_is": "O in CF3COOH, bonded to H and C, and to Ru of the surface", "atoms_like_it_with_itself": 1, "bond_lengths_ang": {"H": [0.97], "C": [1.49], "surface Ru": [2.2]}, "height_over_the_clean_face's_outermost_heavy_atom_ang": 2.1, "binding_energy_eV": {"r²SCAN": 532.5, "RPBE": 532.5, "PBEsol": 532.57}, "shifts": [{"from": "free CF3COOH's O bonded to H and C", "eV": {"r²SCAN": -3.81, "RPBE": -3.8, "PBEsol": -3.57}, "initial-state_part_in_r²SCAN_eV": -0.28, "final-state_part_in_r²SCAN_eV": -3.53}], "in_r²SCAN": {"bader_charge_without_and_with_the_hole_e": [-1.12, -0.75], "species'_gain_of_bader_electrons_with_the_hole": 0.56, "correction_for_the_hole's_images_already_included_eV": -0.02}}, {"line": "C 1s", "atom": "C5", "which_is": "C in CF3COOH, bonded to 3 F and C", "atoms_like_it_with_itself": 1, "bond_lengths_ang": {"F": [1.34, 1.34, 1.35], "C": [1.53]}, "height_over_the_clean_face's_outermost_heavy_atom_ang": 3.1, "binding_energy_eV": {"r²SCAN": 291.06, "RPBE": 290.86, "PBEsol": 290.88}, "shifts": [{"from": "free CF3COOH's C bonded to 3 F and C", "eV": {"r²SCAN": -3.02, "RPBE": -3.0, "PBEsol": -2.86}, "initial-state_part_in_r²SCAN_eV": -0.54, "final-state_part_in_r²SCAN_eV": -2.48}], "in_r²SCAN": {"bader_charge_without_and_with_the_hole_e": [1.83, 0.87], "species'_gain_of_bader_electrons_with_the_hole": 0.56, "correction_for_the_hole's_images_already_included_eV": -0.09}}, {"line": "Ru 3d5/2", "atom": "Ru6", "which_is": "surface Ru bonded to 9 Ru, and to O of the species", "atoms_like_it_with_itself": 2, "bond_lengths_ang": {"Ru": "2.58 to 2.75", "species O": [2.2]}, "height_over_the_clean_face's_outermost_heavy_atom_ang": 0.0, "binding_energy_eV": {"r²SCAN": 279.8, "RPBE": 279.81, "PBEsol": 279.83}, "shifts": [{"from": "the substrate's own line", "eV": {"r²SCAN": -0.19, "RPBE": -0.19, "PBEsol": -0.16}, "initial-state_part_in_r²SCAN_eV": -0.14, "final-state_part_in_r²SCAN_eV": -0.05}], "in_r²SCAN": {"bader_charge_without_and_with_the_hole_e": [0.14, -0.15], "range_of_the_like_atoms'_initial-state_shifts_from_this_one_eV": [0.0, 0.09], "correction_for_the_hole's_images_already_included_eV": 0.0}}, {"line": "Ru 3d5/2", "atom": "Ru7", "which_is": "surface Ru bonded to 9 Ru, and to C of the species", "atoms_like_it_with_itself": 1, "bond_lengths_ang": {"Ru": "2.59 to 2.73", "species C": [2.12]}, "height_over_the_clean_face's_outermost_heavy_atom_ang": 0.0, "binding_energy_eV": {"r²SCAN": 279.65, "RPBE": 279.67, "PBEsol": 279.67}, "shifts": [{"from": "the substrate's own line", "eV": {"r²SCAN": -0.35, "RPBE": -0.33, "PBEsol": -0.33}, "initial-state_part_in_r²SCAN_eV": -0.36, "final-state_part_in_r²SCAN_eV": 0.01}], "in_r²SCAN": {"bader_charge_without_and_with_the_hole_e": [0.08, -0.24], "correction_for_the_hole's_images_already_included_eV": 0.0}}], "agreement_of_the_functionals": {"shifts_whose_sign_they_agree_on": 7, "shifts_whose_sign_they_disagree_on": 0, "their_mean_span": "0.18 eV, or 7% of the shifts' mean size"}, "clean_face's_top_atoms'_binding_energies_in_r²SCAN_eV": ["Ru bonded to 9 Ru, 0.0 Å deep: 279.65", "Ru bonded to 12 Ru, 2.0 Å deep: 280.16"], "structure": {"about": "In Å, with z along the outward normal. The atoms with lines are numbered, and the rest of the species and the slab's nearest atoms follow.", "cell_ang": [[10.788, 0.0, 0.0], [-5.394, 9.343, 0.0], [0.0, 0.0, 21.0]], "atoms": ["O1 0.00 0.00 0.00", "C2 1.20 0.61 0.00", "F3 3.24 0.76 1.22", "O4 1.02 2.07 0.18", "C5 2.05 0.15 1.20", "Ru6 0.68 2.65 -1.92", "Ru7 2.01 0.32 -1.94", "F 1.43 0.44 2.36", "F 2.25 -1.17 1.16", "H 0.24 2.19 0.75", "Ru -0.68 0.26 -1.92", "Ru 2.01 3.43 -3.99", "Ru 0.66 1.09 -4.01", "Ru -0.68 3.43 -3.98", "Ru 3.37 1.09 -4.01", "Ru 2.02 -1.25 -4.02", "Ru 2.01 5.00 -1.95", "Ru 4.71 0.31 -1.95", "Ru 3.39 2.66 -1.96", "Ru -0.70 5.00 -1.94", "Ru 3.37 -2.03 -1.95", "Ru 0.65 -2.04 -1.95", "Ru -2.06 2.66 -1.95", "Ru 3.33 7.29 -1.95"]}, "run_times": ["the ground state of a slab in VASP, in PBEsol and then RPBE and then r²SCAN (72 atoms): 1,848 s on 16 vCPUs (AMD EPYC).", "a core hole of a slab in VASP, in PBEsol and then RPBE and then r²SCAN, 7 runs (72 atoms): 1,467 to 2,253 s each on 16 vCPUs (AMD EPYC, Intel Xeon)."]}